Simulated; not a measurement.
{"formula": "Y5HgSe4", "space_group": "I4/m", "property": "relaxed structure and formation energy", "method": {"name": "r²SCAN+rVV10", "program": "our DFT code"}, "notes": ["A learned potential took the relaxation's first steps, and DFT finished it. No distortion of lower symmetry was looked for, except any that an order of spins or orbitals brings, so the crystal may be unstable against one.", "The values with spin–orbit coupling rest on a further run, with no atom moved. All the others leave it out. In our tests on six compounds, our DFT code and VASP differed by 0.01 eV per atom on average in the coupling's effect on the formation energy.", "The hull is built from a list of measured and predicted phases of these elements, in the same method. Most of those were relaxed by a learned potential and then loosely by DFT, which in a few left the potential's cell as it was.", "In our tests the cohesive energies of 22 transition metals missed by 0.4 eV per atom on average, and a compound carries its elements' errors in proportion.", "The states at the Fermi level are averaged over about 0.1 eV.", "A label such as Y1 counts that element's sites, in the structure's order.", "Our list of phases has no other structure of this formula, so none was compared."], "values": {"formation_energy_eV_per_atom": -1.787, "energy_above_hull_meV_per_atom": 0, "cohesive_energy_eV_per_atom": 5.11, "band_gap_eV": 0.0, "states_at_fermi_level_per_eV_per_atom": 0.32, "unenhanced_sommerfeld_coefficient_mJ_per_K2_per_mol_of_atoms": 0.75, "density_g_per_cm3": 6.48, "volume_Å3_per_atom": 24.61, "magnetic_order": "none", "formation_energy_with_spin_orbit_eV_per_atom": -1.81, "band_gap_with_spin_orbit_eV": 0.0, "states_at_fermi_level_with_spin_orbit_per_eV_per_atom": 0.3, "dimensions_of_bonding": 3, "is_polar": false, "nearest_neighbours_Å": {"Y–Se": 2.89, "Y–Hg": 2.91}, "neighbours": {"Y1": "2 Hg at 2.91 Å and 4 Se at 2.93 Å", "Y2": "5 Se (2 at 2.89, 2 at 2.91 and 1 at 2.93 Å) and 1 Hg at 2.91 Å", "Hg": "6 Y at 2.91 Å [octahedron]", "Se": "6 Y (2 at 2.89, 2 at 2.91 and 2 at 2.93 Å)"}, "lowest_mixture_of_other_formulas": [{"formula": "Y6HgSe5", "space_group": "C2/m", "share_of_atoms": 0.96, "formation_energy_eV_per_atom": -1.83, "structure_is_from": "Alexandria"}, {"formula": "YHg", "space_group": "Pm-3m", "share_of_atoms": 0.04, "formation_energy_eV_per_atom": -0.616, "structure_is_from": "the Materials Project"}], "energy_above_that_mixture_meV_per_atom": -5}, "structure": {"cell": {"a": 9.199, "c": 5.816}, "sites": [["Y", "2a", 0, 0, 0], ["Y", "8h", 0.2005, 0.3997, 0], ["Hg", "2b", 0, 0, 0.5], ["Se", "8h", 0.0985, 0.6973, 0]], "relaxed_in": "r²SCAN+rVV10", "before_relaxation": {"source": "a calculated one from the Alexandria database", "space_group": "I4/m", "cell": {"a": 9.254, "c": 5.862}, "sites": [["Y", "2a", 0, 0, 0], ["Y", "8h", 0.1971, 0.399, 0], ["Hg", "2b", 0, 0, 0.5], ["Se", "8h", 0.0996, 0.698, 0]]}}, "notes_on_the_results": {"notes": ["Through its 4 Se, Y1 shares edges with 4 Y, and corners with 12 Y (Y–Se–Y 90 to 179°). Through its 5 Se, Y2 shares edges with 8 Y, and corners with 9 Y (Y–Se–Y 90 to 179°). That count leaves out Hg.", "The formation energy is relative to hcp Y (ferromagnetic in r²SCAN+rVV10, unlike the real metal; the moments lower that metal by about 40 meV per Y atom), solid Hg and trigonal Se.", "The relaxed crystal is itself among the listed phases, one from Alexandria.", "No lower state came from starting with parallel spins."], "on_the_method": {"known_error": "On compounds with a large volume per atom in our tests, it missed measured formation enthalpies by 0.06 eV per atom and volumes by 1.7% on average. Its competing phases and elements may have used any of our builds. Put on one zero, their energies agreed within 0.13 meV per atom in nine of ten, but about one magnetic run in fifty ended in another state."}}, "run_times": {"relaxation_and_ground_state": ["The learned potential PET-MAD, first guess at the structure, which DFT may not use (10 atoms): 15 s on 4 vCPUs (AMD EPYC).", "Our DFT code, r²SCAN+rVV10 single point, 2 runs (10 atoms): 14 s (160 k-points, light settings) and 16 s (45 k-points, spin-polarised) on 4 vCPUs (Intel Xeon).", "Our DFT code, r²SCAN+rVV10 single point, 3 runs (10 atoms): from 7 s (160 k-points, spin-polarised, light settings) to 10 s (360 k-points) on 16 vCPUs (Intel Xeon), summing to 25 s.", "Our DFT code, r²SCAN+rVV10 relaxation (10 atoms, 160 k-points, 5 steps): 10 s on 16 vCPUs (Intel Xeon).", "Our DFT code, r²SCAN+rVV10 single point with band energies (10 atoms, 180 k-points, bands at 125 k-points): 15 s on 16 vCPUs (Intel Xeon).", "Our DFT code, r²SCAN+rVV10 single point with density of states (10 atoms, 5×5×5 k-mesh, 10×10×10 k-mesh for the density of states): 8 s on 16 vCPUs (Intel Xeon).", "Our DFT code, r²SCAN+rVV10+SOC single point with density of states (10 atoms, 5×5×5 k-mesh, 10×10×10 k-mesh for the density of states): 1.9 min on 16 vCPUs (Intel Xeon).", "Together these used 48 vCPU-minutes."]}}